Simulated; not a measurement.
{"formula": "Sr2CrMoO6", "space_group": "C2/m", "property": "surface energy and band edges", "of": {"face": "(0 0 1)", "terminations": ["Cr, with O at 1.00 Å beneath it as cut", "O, with SrO2 at 0.19 Å beneath it as cut"]}, "method": {"name": "r²SCAN+U (U = 1 eV on Cr and 2.7 eV on Mo) on a slab", "program": "dft"}, "notes": ["Those differ slightly, which adds to the error of any difference between the runs, and can by itself fail a check.", "The cut breaks 22.6 Sr–O (2.62 to 2.86 Å) and 11.3 Cr–O (1.96 to 1.97 Å) bonds per nm², for the two new faces together.", "The slab's two sides differ, so its energy and stress are their means, and any pair of numbers is in the order of the terminations.", "The slab is bare and stoichiometric. A learned potential (PET-OMat) chose its cut and starting positions, from which r²SCAN+U relaxed it, with its middle held.", "The remaining notes are on the crystal's structure and ground state.", "The gap in r²SCAN+U may be too narrow, but a U on Mo or W can also open a gap in a crystal that is really a metal.", "r²SCAN+U can choose the wrong magnetic order, or give one to a crystal that really has none.", "With a U, an order of the d orbitals can distort a crystal far more than it really does."], "caution": "Some of these results are doubtful; see the notes after them.", "values": {"mean_surface_energy_J_per_m2": null, "ionisation_energy_eV": null, "electron_affinity_eV": null}, "structure": {"cell": {"a": 9.513, "b": 5.594, "c": 5.608, "beta": 126.12}, "sites": [["Sr", "4i", 0.2501, 0, 0.7479], ["Cr", "2a", 0, 0, 0], ["Mo", "2d", 0, 0.5, 0.5], ["O", "4i", 0.2541, 0, 0.2198], ["O", "8j", 0.0184, 0.2486, 0.2666]], "relaxed_in": "r²SCAN+U (U = 1 eV on Cr and 2.7 eV on Mo)", "starting_structure": "a calculated one from the Open Quantum Materials Database", "slab": {"atoms": 100, "thickness_A": 22.7, "surface_cell": {"a": 5.59, "b": 9.51, "gamma": 90.0}}}, "ground_state": {"method": "r²SCAN+U", "program": "dft", "energy_above_hull_meV_per_atom": 0, "magnetic_order": "antiferromagnetic"}, "notes_on_the_results": {"notes": ["The slab, or the cell that it's set against, may not have kept the crystal's state of spins and orbitals, since the slab has under a quarter of that cell's gap. So its figures are unreliable, and none is given as a value.", "In the slab's middle, the orbitals that have a U started from the crystal's own filling. Near its faces they went on from a thinner slab's, which had started from that too. The free atoms were slightly shaken. Some or all of the outer Cr and Mo ions ended in another filling than the crystal's. The outer ions' other fillings weren't searched, and one may lie lower.", "The remaining notes are on the crystal's structure and ground state.", "The crystal's relaxation began in space group Fm-3m with 10 atoms in the primitive cell, and didn't keep that symmetry."], "on_the_method": {"known_error": "None applies, since it gives no value."}}, "run_times": {"this_property": ["The learned potential PET-OMat, first guess at the structure, which DFT may not use (20 atoms): 8 s on 4 vCPUs (Intel Xeon).", "The learned potential PET-OMat, screening and relaxations of candidate slabs, 4 runs: from 1.9 min (at most 96 atoms, 1 face) to 13 min (at most 200 atoms, 3 faces) on 16 vCPUs (AMD EPYC), summing to 21 min.", "r²SCAN+U relaxation in a fixed cell, 12 runs (spin-polarised): from 81 s (20 atoms, 144 k-points, 5 steps) to 15 min (100 atoms, 12 k-points, cell with vacuum, 9 steps) on 16 vCPUs (AMD EPYC), summing to 72 min.", "r²SCAN+U relaxation in a fixed cell (100 atoms, 28 k-points, spin-polarised, cell with vacuum, 8 steps): 15 min on 32 vCPUs (AMD EPYC).", "r²SCAN+U single point, 20 runs (spin-polarised): from 15 s (20 atoms, 144 k-points) to 23 min (100 atoms, 18 k-points, cell with vacuum) on 16 vCPUs (AMD EPYC), summing to 96 min.", "r²SCAN+U single point, 2 runs (100 atoms, 60 k-points, spin-polarised, cell with vacuum): 16 to 20 min each on 32 vCPUs (AMD EPYC).", "r²SCAN+U single point with band energies, 4 runs (spin-polarised): from 11 s (20 atoms, 80 k-points, bands at 1 k-point) to 12 min (100 atoms, 18 k-points, bands at 22 k-points, cell with vacuum) on 16 vCPUs (AMD EPYC), summing to 31 min.", "r²SCAN+U single point with band energies (20 atoms, 36 k-points, bands at 1 k-point, spin-polarised): 19 s on 4 vCPUs (AMD EPYC).", "HSE06 single point with band energies (20 atoms, 36 k-points, bands at 2 k-points, spin-polarised): 58 s on 16 vCPUs (AMD EPYC).", "PBEsol+U single point, 2 runs (20 atoms, 12 k-points, spin-polarised): 9 s each on 4 vCPUs (AMD EPYC).", "PBEsol+U search for the lowest filling of the orbitals (20 atoms, 12 k-points, spin-polarised, light settings): 34 s on 4 vCPUs (AMD EPYC).", "HSE06 single point with band energies (20 atoms, 36 k-points, bands at 2 k-points, spin-polarised): 3.8 min on 16 vCPUs (AMD EPYC).", "HSE06 single point, unfinished (80 atoms, 6 k-points, spin-polarised, cell with vacuum): 5.0 h on 32 vCPUs (AMD EPYC).", "HSE06 single point, unfinished, 2 runs (60 atoms, spin-polarised, cell with vacuum): 7.1 h (12 k-points) and 20 h (6 k-points) on 16 vCPUs (AMD EPYC).", "r²SCAN+U relaxation in a fixed cell (20 atoms, 900 k-points, spin-polarised, 4 steps): 57 min on 16 vCPUs (AMD EPYC).", "HSE06 single point (60 atoms, 6 k-points, spin-polarised, cell with vacuum): 74 min on 16 vCPUs (AMD EPYC).", "Together these used 715 vCPU-hours.", "These runs were for 6 cuts of its faces together."]}}